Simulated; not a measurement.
{"formula": "Sr2In3Ge", "space_group": "Pmm2", "property": "orbital make-up of the electronic states", "method": {"name": "r²SCAN, with Löwdin's projections of the states", "program": "our DFT code", "known_error": "In our tests on 61 crystals, our DFT code and VASP agreed within 0.05 eV on a centre and 1 point on a share nine times in ten, but another choice of orbitals often changes a share by 10 to 60% of itself, and typically moves a centre by 0.1 eV, or by 0.3 for an early metal's d and 0.7 for a metal's p."}, "notes": ["Our DFT code projects the states on free atoms' orbitals, made orthogonal by Löwdin's method, and our own script averages over energy, so counts and shares are approximate.", "A shell's centre is the mean energy of the middle 80% of its filled states, over all its element's atoms, and its marks are the means around their 10% and 90% points. Its count includes its share of the bonds, so a formally empty shell has one too.", "Energies are from the Fermi level, and states are counted down to −17 eV. A shell may have gaps between its marks, so its centre is a mean and needn't be a level. Weight in a distant band can pull a mark far out, and the centre too.", "Densities of states are of both spins, and are converged to about 5%, except beside narrow peaks and in dips. Those at the Fermi level are averaged over about 0.1 eV, so beside a steep edge they take in its tail.", "The rest of the states lies in shells that aren't named, such as most elements' outer s, or in no orbital, as between the atoms. Most metals' empty p shells aren't projected on, so their neighbours' counts and shares take in part of that weight.", "The empty d shell of Sr is projected on for the shares, and not for the counts.", "The d shell of Sr is wide enough to take in part of the neighbours' states, so its weight at the Fermi level can be too high.", "These states are calculated without spin–orbit coupling, which would split In 5p."], "structure": {"cell": {"a": 4.824, "b": 4.72, "c": 8.067}, "sites": [["Sr", "1a", 0, 0, 0], ["Sr", "1b", 0, 0.5, 0.4805], ["In", "1c", 0.5, 0, 0.3202], ["In", "1c", 0.5, 0, 0.6618], ["In", "1d", 0.5, 0.5, 0.8313], ["Ge", "1d", 0.5, 0.5, 0.1585]], "relaxed_in": "r²SCAN", "starting_structure": "a calculated one from the Alexandria database"}, "values": {"filled_shells": {"In 5s": {"electrons_per_atom": 1.1, "centre_eV": -6.15, "lower_mark_eV": -8.8, "upper_mark_eV": -3.0}, "In 5p": {"electrons_per_atom": 2.6, "centre_eV": -2.36, "lower_mark_eV": -6.8, "upper_mark_eV": -0.4}, "Ge 4s": {"electrons_per_atom": 1.4, "centre_eV": -8.75, "lower_mark_eV": -9.7, "upper_mark_eV": -4.4}, "Ge 4p": {"electrons_per_atom": 3.3, "centre_eV": -2.55, "lower_mark_eV": -5.9, "upper_mark_eV": -0.9}}, "states_at_the_fermi_level_per_eV_per_atom": 0.36, "mean_states_per_eV_per_atom_in_ranges_from_the_fermi_level": {"−1.5 to 0 eV": 0.47, "−0.3 to 0 eV": 0.39, "0 to 0.3 eV": 0.36, "0 to 1.5 eV": 0.4}, "shares_at_the_fermi_level_percent": {"In 5p": 41, "Sr 4d": 41, "Ge 4p": 10, "In 5s": 3, "Ge 4s": 2, "the rest": 3}, "states_at_the_fermi_level_per_eV_per_atom_of_its_element": {"Sr 4d": 0.44, "In 5s": 0.019, "In 5p": 0.3, "Ge 4s": 0.04, "Ge 4p": 0.21}}, "ground_state": {"method": "r²SCAN", "program": "our DFT code", "energy_above_hull_meV_per_atom": 73, "magnetic_order": "none"}, "notes_on_the_results": {"notes": ["Within 1.5 eV of the Fermi level the density of states, per eV and atom and averaged over about 0.1 eV, is highest (0.63) at −1.45 eV. Within 1.5 eV of the Fermi level it is lowest (0.35) at +0.05 eV."]}, "run_times": {"this_property": ["Our DFT code, r²SCAN single point with density of states, 2 runs (6 atoms, 320 k-points, 1,568-point k-mesh for the density of states): 58 to 66 s each on 16 vCPUs (Intel Xeon).", "Of these, the runs added for the analysis of the shells (methods run: r²SCAN) used 15 vCPU-minutes.", "Of these, the runs added for the analysis of the Fermi level (methods run: r²SCAN) used 18 vCPU-minutes.", "A calculation may also rest on runs that weren't added for it."]}}